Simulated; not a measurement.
{"formula": "YIr2", "space_group": "Fd-3m", "property": "relaxed structure and ground state", "method": {"name": "revPBE", "program": "dft", "in_general": "The crystal is relaxed with density functional theory in a plane-wave PAW code, using revPBE, a GGA functional, with spin. DFT starts from a learned potential's guess (PET-MAD or PET-OMat) where that lies near the starting structure, and from the starting structure too where the guess goes far. A few collinear magnetic orders are tried wherever a moment survives, and the relaxation keeps the starting symmetry unless such an order lowers it. All this is at 0 K, for perfectly ordered crystals, without zero-point energy, spin–orbit coupling, a Hubbard U or long-range dispersion forces."}, "values": {"volume_Å3_per_atom": 18.36, "density_g_per_cm3": 14.27, "formation_energy_eV_per_atom": -0.797, "band_gap_eV": 0.0, "magnetic_order": "none"}, "structure": {"origin_choice": 2, "cell": {"a": 7.61}, "sites": [["Y", "8a", 0.125, 0.125, 0.125], ["Ir", "16d", 0.5, 0.5, 0.5]], "relaxed_in": "revPBE", "starting_structure": "a measured one from the Crystallography Open Database", "before_relaxation": {"space_group": "Fd-3m", "origin_choice": 2, "cell": {"a": 7.5}, "sites": [["Y", "8a", 0.125, 0.125, 0.125], ["Ir", "16d", 0.5, 0.5, 0.5]]}}, "measured": ["Measured at an unlisted temperature: a = 7.500 Å (Compton and Matthias, Acta Crystallographica 12, 651, 1959; COD 2310885). The relaxed volume is 4.5% larger."], "notes_on_the_results": {"notes": ["Relaxed YIr₂: space group Fd-3m, 6 atoms in the primitive cell, 18.36 Å³ per atom, 14.27 g/cm³", "Neighbours: Y has 12 Ir at 3.15 Å and 4 Y at 3.30 Å. Ir has 6 Ir at 2.69 Å and 6 Y at 3.15 Å [icosahedron].", "Formation energy: −0.797 eV per atom, from hcp Y (space group P6_3/mmc) and fcc Ir (space group Fm-3m).", "Magnetism: no moments. No lower state came from starting with parallel spins.", "Band gap (revPBE): none, so it is a metal. The density of states at the Fermi level, averaged over about 0.1 eV, is 0.57 per eV per atom."]}, "run_times": {"this_calculation": ["revPBE single point, 5 runs (6 atoms): from 5 s (7×7×7 k-mesh, light settings) to 7 s (7×7×7 k-mesh, spin-polarised, light settings) on 4 vCPUs (AMD EPYC), summing to 31 s.", "revPBE relaxation (6 atoms, 7×7×7 k-mesh, 5 steps): 7 s on 4 vCPUs (AMD EPYC).", "revPBE single point with band energies (6 atoms, 432 k-points, bands at 72 k-points): 7 s on 4 vCPUs (AMD EPYC).", "Together these used 3.0 vCPU-minutes."]}}